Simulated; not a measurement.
{"subject": "A step of wet etching: the Si–N bond of Si(OH)₃–N(CH₃)₂, attacked in water by water, with 3 further water molecules", "context": "The cluster is a free molecule that stands for one site of SiCN, with no lattice to hold it. The etchant is met in rinses and every aqueous bath. Clusters and etchants are crossed systematically, so this needn't be a workable etch, and one step's rate isn't a film's etch rate.", "cluster_smiles": "C[N:2](C)[Si:1](O)(O)O", "etchant_smiles": "[OH2:3]", "numbered_atoms": "1 is the centre, 2 leaves it, and 3 or an atom like it attacks. Protons on N, O, S and halogens are free to move, so the names are of the starting forms.", "total_charge": 0, "method": {"search": "A learned potential (OrbMol-v2), with a correction for the solvent that we fitted to DFT, searched at random for the complexes, intermediates and saddles, with protons passing directly or by way of the other molecules. It kept only paths on which the named etchant breaks the named bond, though a water may bind the centre too, and which leave the cluster's other bonds whole. So an attack by another of the molecules, on another bond or on a capping group may be faster. Most of that search ran on a quicker network that we taught to copy the potential, which then refined the lowest. All structures are closed shells, so no path by way of radicals, or of the solid's own electrons and holes, was searched.", "structures_and_vibrations": "B3LYP-D4 in PySCF, in a C-PCM continuum of water with SMD's radii (but at least 2 Å for metals), then converged the lowest candidates, followed each saddle downhill to both its ends by relaxations in short steps, and gave the vibrations, by differences of its forces. Its basis is def2-SVP on H to F, and def2-TZVP on heavier atoms without the main groups' f functions, with diffuse functions on N, chalcogens and halogens. Every structure, vibration and energy here is from DFT or beyond. ", "energies": "Final energies are single points by PySCF, in the def2-TZVPD basis with density fitting, in SMD's continuum of water at 25 °C, with SMD18's radii for Br and I and at least 2 Å for each metal. Elements past Kr have def2's scalar-relativistic core potentials, and there is no other relativity, no spin–orbit coupling and no counterpoise correction. The second continuum is C-PCM, with 1.2 times the van der Waals radii (1.32 Å for H, and at least 2.4 Å for metals) and no surface tensions. The values in a vacuum are on the same structures. There most ions with two or more negative charges don't bind their last electrons, which only the basis holds in. CCSD(T) is a composite estimate of its basis limit in a vacuum, with ωB97M-V's solvation energy added: Hartree–Fock in quadruple zeta, MP2's correlation extrapolated from triple and quadruple zeta (both by PySCF), and Psi4's DLPNO-CCSD(T) less its local MP2 in triple zeta, with its normal cut-offs, but for a tight one on pairs and looser ones on triples. The bases are jun-cc-pV(n+d)Z for H, B to F and Al to Cl, cc-pwCVnZ for the d block, and aug-cc-pwCVnZ less its highest diffuse shell for the heavier p block, with core potentials from Cu on. The d block's outer cores and the heavier p block's d shells are correlated, and other cores are frozen. On 14 small reactions of ours, the local approximation was 0.014 eV (0.6% of their mean size) from canonical CCSD(T) on average, and at most 0.04 eV (3%), and bound every complex a little too weakly.", "charges_and_bond_orders": "Charges, Wiberg's bond orders (both in intrinsic atomic orbitals) and frontier levels are ωB97M-V's in SMD. Atoms are numbered by their lines in that point's own structure, and angles are in degrees.", "free_energies": "A free energy adds to each method's energy the zero-point and thermal terms of a rigid rotor and harmonic oscillator, with Grimme's free-rotor entropy for soft modes, at 1 mol/L. Each state is the lowest arrangement that was found for it, with no symmetry number or entropy of conformers, so values are for one bond. Changes of conformer and of hydrogen bonds, the moves of protons away from an intermediate's centre or within the reactants' and products' complexes, and a metal's uptake of water are all taken to be fast.", "barriers_and_rates": "The barrier is the largest rise in free energy along the path, from the separate reactants, their complex, or any intermediate that is reached before that rise's top. B3LYP-D4, with estimated thermal terms, judges which minima off the path are so reached. But where such a minimum seemed deep enough to raise the barrier, and its way in lay within about 30 kJ/mol of that top, ωB97M-V at 25 °C settles it for all methods. Every method's barrier is along the path that is lowest by ωB97M-V, which needn't be its own lowest. Rates are Eyring's, with no tunnelling or recrossing. The continuum is that of pure water at 25 °C at every temperature, which is a rough stand-in for a hot or concentrated bath, and its own entropy is counted in the energy. Bringing molecules together costs a gas's entropy here, so a barrier from the separate reactants probably grows too fast with temperature, by roughly 15 kJ/mol in 100 K, and these rates give no reliable activation energy."}, "known_errors": "These calculations missed their check against measurements, in every method. On 31 measured rates of molecules in water, ωB97M-V's barriers are 13 kJ/mol (17%) off on average, which is over a hundredfold in rate. It orders 49 of 53 clearly different pairs of molecules' rates rightly, but its differences are about as far off as the measured ones are large. Against 19 etch rates of Si, Ge and their compounds, each taken as one site's barrier, it's 27 kJ/mol (30%) off, and orders only 16 of 21 clear pairs rightly, so it doesn't predict selectivities. Its 22 activation energies are 30 kJ/mol (51%) too low on average. No molecule tested an oxidation, fluoride's attack on Si, or any bond of Si or Ge but Si–O, and nothing tested HfO₂, ZrO₂, a low-k film or any III–V compound but AlN. For Si–N bonds, ωB97M-V's barriers are 38 kJ/mol (40%) too low on average against six etch rates of silicon nitride, and they wrongly make it faster than silica in dilute HF. In our own tests, three new searches in place of the one, with an earlier and less thorough way of following them up, moved 102 barriers by 4 kJ/mol (6%) on average, 13 of them by over 10, and by at most 26. Converging and vibrating the structures again in a triple-zeta basis on every atom moved 21 smaller cases' barriers by 1.2 kJ/mol (1.4%) on average, and by at most 4. The forces leave out the grid's response. Adding it, on a finer grid, moved 34 structures' free energies by 0.3 kJ/mol on average (0.4% of a typical barrier), and by at most 3.", "separate_reactants": {"about": "The zero of every level is the cluster alone at 1 mol/L, and the etchant together with its waters at 13.8 mol/L, which is pure water's 55.3 shared among such clusters, each in the continuum.", "cluster": {"centre": "Si4", "centre's_charge": 1.89, "centre's_neighbours": [{"atoms": "Si4–N2", "group": "N(C)(C), which leaves", "length_ang": 1.695, "bond_order": 0.79, "charge": -0.72, "hydrogen_bonds_accepted": 0}, {"atoms": "Si4–O5", "group": "OH", "length_ang": 1.651, "bond_order": 0.72, "charge": -0.92, "hydrogen_bonds_accepted": 0, "angle_from_the_leaving_atom": 117}, {"atoms": "Si4–O6", "group": "OH", "length_ang": 1.644, "bond_order": 0.74, "charge": -0.92, "hydrogen_bonds_accepted": 0, "angle_from_the_leaving_atom": 107}, {"atoms": "Si4–O7", "group": "OH", "length_ang": 1.646, "bond_order": 0.74, "charge": -0.91, "hydrogen_bonds_accepted": 0, "angle_from_the_leaving_atom": 110}], "highest_filled_eV": -8.751, "lowest_empty_eV": 0.744}, "etchant_with_its_waters": {"molecules": "4 H₂O", "highest_filled_eV": -11.552}}, "mechanism": "associative: the centre takes a new group, and the bond breaks afterwards", "lowest_path_found": [{"point": "the reactants' complex", "molecules": "SiC₂H₉NO₃ + 4 H₂O", "free_energy_at_25_C_kJ_per_mol": {"ωB97M-V": 1.2, "PBE0-D3(BJ)": -4.5, "r²SCAN-D4": -12.1, "LC-ωPBE-D3(BJ)": -0.4, "ωB97M-V in C-PCM": 5.0}, "energy_without_thermal_terms_by_ωB97M-V_kJ_per_mol": -59.3, "centre": "Si4", "centre's_charge": 1.86, "centre's_neighbours": [{"atoms": "Si4–N2", "group": "NH(C)(C), which leaves", "length_ang": 1.887, "bond_order": 0.45, "charge": -0.51, "hydrogen_bonds_accepted": 0}, {"atoms": "Si4–O5", "group": "OH", "length_ang": 1.629, "bond_order": 0.78, "charge": -0.94, "hydrogen_bonds_accepted": 0, "angle_from_the_leaving_atom": 103}, {"atoms": "Si4–O6", "group": "OH", "length_ang": 1.629, "bond_order": 0.78, "charge": -0.94, "hydrogen_bonds_accepted": 0, "angle_from_the_leaving_atom": 103}, {"atoms": "Si4–O7", "group": "O", "length_ang": 1.571, "bond_order": 1.02, "charge": -1.07, "hydrogen_bonds_accepted": 2, "angle_from_the_leaving_atom": 106}]}, {"point": "saddle 1", "what": "Between the two ends of its descents, Si4–O11 forms, H20 moves from O9 to O7 and H28 moves from O11 to O9.", "unstable_mode_per_cm": "180i", "that_mode_mostly_changes": ["Si4–O11"], "free_energy_at_25_C_kJ_per_mol": {"ωB97M-V": 49.0, "PBE0-D3(BJ)": 47.3, "r²SCAN-D4": 34.4, "LC-ωPBE-D3(BJ)": 50.1, "ωB97M-V in C-PCM": 45.4}, "energy_without_thermal_terms_by_ωB97M-V_kJ_per_mol": -11.4, "centre": "Si4", "centre's_charge": 1.85, "centre's_neighbours": [{"atoms": "Si4–N2", "group": "NH(C)(C), which leaves", "length_ang": 1.901, "bond_order": 0.48, "charge": -0.48, "hydrogen_bonds_accepted": 0}, {"atoms": "Si4–O5", "group": "OH", "length_ang": 1.63, "bond_order": 0.78, "charge": -0.93, "hydrogen_bonds_accepted": 0, "angle_from_the_leaving_atom": 95}, {"atoms": "Si4–O6", "group": "OH", "length_ang": 1.645, "bond_order": 0.74, "charge": -0.91, "hydrogen_bonds_accepted": 0, "angle_from_the_leaving_atom": 93}, {"atoms": "Si4–O7", "group": "OH", "length_ang": 1.616, "bond_order": 0.83, "charge": -0.96, "hydrogen_bonds_accepted": 0, "angle_from_the_leaving_atom": 96}, {"atoms": "Si4–O11", "group": "OH₂", "length_ang": 2.313, "bond_order": 0.23, "charge": -0.77, "hydrogen_bonds_accepted": 0, "angle_from_the_leaving_atom": 176}], "other_changing_bonds": [{"atoms": "O7–H20", "length_ang": 1.045, "bond_order": 0.61}, {"atoms": "O9–H20", "length_ang": 1.476, "bond_order": 0.23}, {"atoms": "O9–H28", "length_ang": 1.563, "bond_order": 0.19}, {"atoms": "O11–H28", "length_ang": 1.023, "bond_order": 0.66}]}, {"point": "intermediate 1", "what": "an adduct", "molecules": "SiC₂H₁₁NO₄ + 3 H₂O", "free_energy_at_25_C_kJ_per_mol": {"ωB97M-V": -19.1, "PBE0-D3(BJ)": -12.7, "r²SCAN-D4": -20.9, "LC-ωPBE-D3(BJ)": -17.3, "ωB97M-V in C-PCM": -13.3}, "energy_without_thermal_terms_by_ωB97M-V_kJ_per_mol": -83.2, "centre": "Si4", "centre's_charge": 1.85, "centre's_neighbours": [{"atoms": "Si4–N2", "group": "NH(C)(C), which leaves", "length_ang": 2.021, "bond_order": 0.39, "charge": -0.47, "hydrogen_bonds_accepted": 0}, {"atoms": "Si4–O5", "group": "OH", "length_ang": 1.686, "bond_order": 0.67, "charge": -0.88, "hydrogen_bonds_accepted": 1, "angle_from_the_leaving_atom": 85}, {"atoms": "Si4–O6", "group": "OH", "length_ang": 1.734, "bond_order": 0.63, "charge": -0.95, "hydrogen_bonds_accepted": 0, "angle_from_the_leaving_atom": 177}, {"atoms": "Si4–O7", "group": "OH", "length_ang": 1.669, "bond_order": 0.71, "charge": -0.92, "hydrogen_bonds_accepted": 0, "angle_from_the_leaving_atom": 85}, {"atoms": "Si4–O9", "group": "OH", "length_ang": 1.686, "bond_order": 0.67, "charge": -0.88, "hydrogen_bonds_accepted": 1, "angle_from_the_leaving_atom": 85}]}, {"point": "saddle 2", "what": "Between the two ends of its descents, Si4–N2 breaks and H20 moves from O7 to N2.", "unstable_mode_per_cm": "54i", "that_mode_mostly_changes": ["N2–Si4"], "free_energy_at_25_C_kJ_per_mol": {"ωB97M-V": -2.5, "PBE0-D3(BJ)": 1.5, "r²SCAN-D4": -7.4, "LC-ωPBE-D3(BJ)": 4.0, "ωB97M-V in C-PCM": -3.5}, "energy_without_thermal_terms_by_ωB97M-V_kJ_per_mol": -61.3, "centre": "Si4", "centre's_charge": 1.9, "centre's_neighbours": [{"atoms": "Si4–N2", "group": "NH(C)(C), which leaves", "length_ang": 2.573, "bond_order": 0.15, "charge": -0.5, "hydrogen_bonds_accepted": 0}, {"atoms": "Si4–O5", "group": "OH", "length_ang": 1.629, "bond_order": 0.77, "charge": -0.94, "hydrogen_bonds_accepted": 0, "angle_from_the_leaving_atom": 78}, {"atoms": "Si4–O6", "group": "OH", "length_ang": 1.651, "bond_order": 0.73, "charge": -0.91, "hydrogen_bonds_accepted": 0, "angle_from_the_leaving_atom": 77}, {"atoms": "Si4–O7", "group": "OH", "length_ang": 1.66, "bond_order": 0.7, "charge": -0.87, "hydrogen_bonds_accepted": 1, "angle_from_the_leaving_atom": 81}, {"atoms": "Si4–O9", "group": "OH", "length_ang": 1.686, "bond_order": 0.66, "charge": -0.9, "hydrogen_bonds_accepted": 1, "angle_from_the_leaving_atom": 179}]}, {"point": "the products' complex", "molecules": "SiH₃O₄⁻ + C₂H₈N⁺ + 3 H₂O", "free_energy_at_25_C_kJ_per_mol": {"ωB97M-V": -54.2, "PBE0-D3(BJ)": -57.8, "r²SCAN-D4": -66.2, "LC-ωPBE-D3(BJ)": -55.8, "ωB97M-V in C-PCM": -45.0}, "energy_without_thermal_terms_by_ωB97M-V_kJ_per_mol": -110.9, "centre": "Si4", "centre's_charge": 1.89, "centre's_neighbours": [{"atoms": "Si4–N2", "group": "NH₂(C)(C), which leaves", "length_ang": 3.635, "bond_order": 0, "charge": -0.33, "hydrogen_bonds_accepted": 0}, {"atoms": "Si4–O5", "group": "OH", "length_ang": 1.657, "bond_order": 0.7, "charge": -0.93, "hydrogen_bonds_accepted": 0}, {"atoms": "Si4–O6", "group": "O", "length_ang": 1.592, "bond_order": 0.91, "charge": -1.06, "hydrogen_bonds_accepted": 3}, {"atoms": "Si4–O7", "group": "OH", "length_ang": 1.654, "bond_order": 0.72, "charge": -0.95, "hydrogen_bonds_accepted": 0}, {"atoms": "Si4–O8", "group": "OH", "length_ang": 1.658, "bond_order": 0.71, "charge": -0.93, "hydrogen_bonds_accepted": 0}], "imaginary_modes_counted_as_real_per_cm": ["72i"]}], "barrier": {"at_25_C_kJ_per_mol": {"ωB97M-V": 49.0, "PBE0-D3(BJ)": 51.9, "r²SCAN-D4": 46.5, "LC-ωPBE-D3(BJ)": 50.5, "ωB97M-V in C-PCM": 45.4}, "range_over_the_methods_kJ_per_mol": 6.5, "that_range_as_percent_of_ωB97M-V's_barrier": 13, "by_ωB97M-V_it_runs": "from the separate reactants to saddle 1", "its_parts_by_ωB97M-V_kJ_per_mol": {"energy_in_a_vacuum": -21.1, "the_continuum": 9.7, "zero_point_energy": 11.4, "thermal_enthalpy": -5.3, "minus_T_times_entropy": 54.3}, "the_same_rise_by_the_structures'_B3LYP-D4_kJ_per_mol": 47.4}, "rates": [{"celsius": 25, "barrier_by_ωB97M-V_kJ_per_mol": 49.0, "log10_of_the_rate_per_second_in_pure_water": {"ωB97M-V": 4.2, "PBE0-D3(BJ)": 3.7, "r²SCAN-D4": 4.6, "LC-ωPBE-D3(BJ)": 3.9, "ωB97M-V in C-PCM": 4.8}}, {"celsius": 80, "barrier_by_ωB97M-V_kJ_per_mol": 59.5, "log10_of_the_rate_per_second_in_pure_water": {"ωB97M-V": 4.1, "PBE0-D3(BJ)": 4.3, "r²SCAN-D4": 5.8, "LC-ωPBE-D3(BJ)": 3.9, "ωB97M-V in C-PCM": 4.6}}, {"celsius": 160, "barrier_by_ωB97M-V_kJ_per_mol": 75.0, "log10_of_the_rate_per_second_in_pure_water": {"ωB97M-V": 3.9, "PBE0-D3(BJ)": 4.1, "r²SCAN-D4": 5.7, "LC-ωPBE-D3(BJ)": 3.8, "ωB97M-V in C-PCM": 4.3}}], "another_path": {"mechanism": "associative: the centre takes a new group, and the bond breaks afterwards", "points": ["the reactants' complex", {"point": "saddle 3", "what": "Between the two ends of its descents, Si4–O8 forms and H19 moves from O9 to O6.", "unstable_mode_per_cm": "779i", "that_mode_mostly_changes": ["O9–H19", "O6–H19"], "free_energy_at_25_C_kJ_per_mol": {"ωB97M-V": 45.9, "PBE0-D3(BJ)": 44.5, "r²SCAN-D4": 28.6, "LC-ωPBE-D3(BJ)": 45.6, "ωB97M-V in C-PCM": 47.9}, "energy_without_thermal_terms_by_ωB97M-V_kJ_per_mol": -11.6, "note": "By ωB97M-V, with the thermal terms, it lies under a neighbouring minimum, and so is no barrier from that side.", "centre": "Si4", "centre's_charge": 1.82, "centre's_neighbours": [{"atoms": "Si4–N2", "group": "NH(C)(C), which leaves", "length_ang": 1.965, "bond_order": 0.42, "charge": -0.47, "hydrogen_bonds_accepted": 0}, {"atoms": "Si4–O5", "group": "OH", "length_ang": 1.664, "bond_order": 0.71, "charge": -0.92, "hydrogen_bonds_accepted": 0, "angle_from_the_leaving_atom": 89}, {"atoms": "Si4–O6", "group": "OH", "length_ang": 1.603, "bond_order": 0.89, "charge": -1.04, "hydrogen_bonds_accepted": 0, "angle_from_the_leaving_atom": 94}, {"atoms": "Si4–O7", "group": "OH", "length_ang": 1.662, "bond_order": 0.71, "charge": -0.92, "hydrogen_bonds_accepted": 0, "angle_from_the_leaving_atom": 89}, {"atoms": "Si4–O8", "group": "OH₂", "length_ang": 2.008, "bond_order": 0.35, "charge": -0.72, "hydrogen_bonds_accepted": 0, "angle_from_the_leaving_atom": 173}], "other_changing_bonds": [{"atoms": "O6–H19", "length_ang": 1.188, "bond_order": 0.44}, {"atoms": "O9–H19", "length_ang": 1.233, "bond_order": 0.41}]}, {"point": "intermediate 2", "what": "an adduct", "molecules": "SiC₂H₁₂NO₄⁺ + OH⁻ + 2 H₂O", "free_energy_at_25_C_kJ_per_mol": {"ωB97M-V": 49.3, "PBE0-D3(BJ)": 47.4, "r²SCAN-D4": 32.3, "LC-ωPBE-D3(BJ)": 48.0, "ωB97M-V in C-PCM": 49.5}, "energy_without_thermal_terms_by_ωB97M-V_kJ_per_mol": -16.7, "centre": "Si4", "centre's_charge": 1.84, "centre's_neighbours": [{"atoms": "Si4–N2", "group": "NH(C)(C), which leaves", "length_ang": 1.963, "bond_order": 0.43, "charge": -0.47, "hydrogen_bonds_accepted": 0}, {"atoms": "Si4–O5", "group": "OH", "length_ang": 1.66, "bond_order": 0.72, "charge": -0.92, "hydrogen_bonds_accepted": 0, "angle_from_the_leaving_atom": 89}, {"atoms": "Si4–O6", "group": "OH", "length_ang": 1.631, "bond_order": 0.79, "charge": -0.96, "hydrogen_bonds_accepted": 0, "angle_from_the_leaving_atom": 90}, {"atoms": "Si4–O7", "group": "OH", "length_ang": 1.658, "bond_order": 0.72, "charge": -0.92, "hydrogen_bonds_accepted": 0, "angle_from_the_leaving_atom": 89}, {"atoms": "Si4–O8", "group": "OH₂", "length_ang": 1.925, "bond_order": 0.41, "charge": -0.72, "hydrogen_bonds_accepted": 0, "angle_from_the_leaving_atom": 176}]}, {"point": "saddle 4", "what": "Between the two ends of its descents, H22 moves from O8 to O11 and H27 moves from O11 to O9.", "unstable_mode_per_cm": "884i", "that_mode_mostly_changes": ["O9–H27", "O11–H27"], "free_energy_at_25_C_kJ_per_mol": {"ωB97M-V": 45.2, "PBE0-D3(BJ)": 40.5, "r²SCAN-D4": 23.1, "LC-ωPBE-D3(BJ)": 41.7, "ωB97M-V in C-PCM": 45.0}, "energy_without_thermal_terms_by_ωB97M-V_kJ_per_mol": -11.8, "note": "By ωB97M-V, with the thermal terms, it lies under a neighbouring minimum, and so is no barrier from that side.", "centre": "Si4", "centre's_charge": 1.84, "centre's_neighbours": [{"atoms": "Si4–N2", "group": "NH(C)(C), which leaves", "length_ang": 1.975, "bond_order": 0.42, "charge": -0.47, "hydrogen_bonds_accepted": 0}, {"atoms": "Si4–O5", "group": "OH", "length_ang": 1.663, "bond_order": 0.71, "charge": -0.92, "hydrogen_bonds_accepted": 0, "angle_from_the_leaving_atom": 88}, {"atoms": "Si4–O6", "group": "OH", "length_ang": 1.642, "bond_order": 0.77, "charge": -0.95, "hydrogen_bonds_accepted": 0, "angle_from_the_leaving_atom": 89}, {"atoms": "Si4–O7", "group": "OH", "length_ang": 1.661, "bond_order": 0.71, "charge": -0.92, "hydrogen_bonds_accepted": 0, "angle_from_the_leaving_atom": 88}, {"atoms": "Si4–O8", "group": "OH₂", "length_ang": 1.876, "bond_order": 0.45, "charge": -0.75, "hydrogen_bonds_accepted": 0, "angle_from_the_leaving_atom": 176}], "other_changing_bonds": [{"atoms": "O8–H22", "length_ang": 1.08, "bond_order": 0.57}, {"atoms": "O9–H27", "length_ang": 1.259, "bond_order": 0.4}, {"atoms": "O11–H22", "length_ang": 1.41, "bond_order": 0.27}, {"atoms": "O11–H27", "length_ang": 1.172, "bond_order": 0.47}]}, "intermediate 1", "saddle 2", "the products' complex"], "barrier_at_25_C_kJ_per_mol": {"ωB97M-V": 49.3, "PBE0-D3(BJ)": 51.9, "r²SCAN-D4": 44.5, "LC-ωPBE-D3(BJ)": 48.4, "ωB97M-V in C-PCM": 49.5}}, "net_reaction": {"about": "That bond's reaction with the neutral reagent, between separate molecules in the continuum with no explicit water, each at 1 mol/L but for water, which is pure. Against eight measured equilibria, ωB97M-V's net reactions are 28 kJ/mol (109%) too favourable for the four in which HF replaces a borate's OH, and 6 (47%) off on average for the rest.", "smiles": "CN(C)[Si](O)(O)O + O >> CNC + O[Si](O)(O)O", "free_energy_at_25_C_kJ_per_mol": {"ωB97M-V": -62.7, "PBE0-D3(BJ)": -60.9, "r²SCAN-D4": -66.4, "LC-ωPBE-D3(BJ)": -58.7, "CCSD(T)": -62.4, "ωB97M-V in C-PCM": -57.0}, "energy_without_thermal_terms_by_ωB97M-V_kJ_per_mol": -49.9}, "other_saddles_or_held_points": {"about": "These are the structures' own B3LYP-D4 energies, with no thermal terms, above the reactants' complex. None is on the paths above.", "list": [{"between": ["the reactants' complex", "an adduct"], "is_a_saddle": true, "energy_kJ_per_mol": 64.5, "changing_bonds_ang": ["Si–O 2.20"]}, {"between": ["intermediate 2", "an adduct"], "is_a_saddle": true, "energy_kJ_per_mol": 70.7, "changing_bonds_ang": ["O–H 1.19", "O–H 1.23"]}]}, "starts_in_the_search": 10366, "series": ["Si(OH)₃ bound to N, in which what changes is the group that leaves", "Si(OH)₃–N(CH₃)₂ with each etchant"], "structures_ang": {"the separate cluster": ["C -0.734 -1.609 0.202", "N -0.436 -0.232 -0.171", "C -1.621 0.531 -0.548", "Si 1.054 0.529 0.104", "O 1.184 1.485 1.444", "O 1.303 1.565 -1.148", "O 2.243 -0.597 0.274", "H 0.183 -2.155 0.464", "H -1.419 -1.657 1.071", "H -1.221 -2.142 -0.635", "H -2.350 0.585 0.283", "H -2.131 0.061 -1.409", "H -1.355 1.558 -0.833", "H 1.069 1.070 2.311", "H 1.915 2.305 -1.016", "H 2.316 -1.298 -0.391"], "the reactants' complex": ["C 0.811 -1.165 1.719", "N 1.374 -0.397 0.569", "C 1.734 0.995 0.970", "Si 0.261 -0.449 -0.954", "O 1.198 0.225 -2.103", "O 0.213 -2.039 -1.305", "O -1.075 0.273 -0.549", "O -1.227 2.896 -0.735", "O -2.905 -1.092 0.768", "O 0.996 2.902 -2.305", "O -1.751 -3.409 -0.076", "H 1.530 -1.151 2.548", "H 0.623 -2.199 1.407", "H -0.128 -0.693 2.032", "H 0.821 1.522 1.273", "H 2.439 0.958 1.811", "H 2.196 1.510 0.119", "H -2.252 -2.638 0.299", "H -0.482 -2.594 -0.856", "H -3.763 -0.922 0.350", "H 2.251 -0.864 0.301", "H -1.093 3.262 0.152", "H -2.245 -0.525 0.263", "H 1.175 1.216 -2.201", "H 1.728 3.360 -1.864", "H 0.212 3.028 -1.708", "H -1.199 1.897 -0.617", "H -1.439 -3.910 0.692"], "saddle 1": ["C -1.278 -2.662 -1.477", "N -1.595 -1.542 -0.543", "C -2.552 -1.987 0.511", "Si -0.058 -0.643 0.124", "O -0.904 0.494 0.930", "O 0.477 -1.960 0.951", "O 0.574 -0.273 -1.317", "O 0.453 2.627 1.858", "O 2.404 1.442 -1.201", "O 1.580 3.744 -0.323", "O 1.855 0.300 1.018", "H -2.213 -3.051 -1.903", "H -0.627 -2.295 -2.277", "H -0.770 -3.457 -0.918", "H -2.823 -1.132 1.140", "H -3.450 -2.398 0.031", "H -2.074 -2.762 1.121", "H 1.630 1.008 1.649", "H 1.312 -1.820 1.422", "H 1.354 0.420 -1.372", "H -2.084 -0.830 -1.099", "H 0.815 3.139 1.083", "H 3.244 1.293 -1.658", "H 1.939 2.888 -0.735", "H 0.946 4.095 -0.966", "H 0.050 3.272 2.457", "H -0.451 1.300 1.288", "H 2.247 0.790 0.210"], "intermediate 1": ["C 0.748 1.614 -1.204", "N 0.637 0.258 -0.612", "C 1.503 -0.689 -1.357", "Si 0.838 0.190 1.398", "O -0.466 1.258 1.425", "O 1.084 0.156 3.114", "O 2.399 0.714 1.128", "O -2.226 -0.621 -1.962", "O 0.411 -1.433 1.246", "O -1.423 -2.739 -0.321", "O -2.783 1.345 -0.046", "H 0.062 2.299 -0.696", "H 1.777 1.976 -1.089", "H 0.498 1.572 -2.275", "H 2.551 -0.381 -1.250", "H 1.378 -1.700 -0.957", "H 1.231 -0.679 -2.423", "H -0.681 1.589 2.309", "H 0.324 -0.119 3.646", "H 2.907 0.828 1.944", "H -0.327 -0.047 -0.784", "H -2.485 0.071 -1.314", "H -0.736 -2.285 0.225", "H 0.478 -1.933 2.072", "H -1.993 -1.403 -1.414", "H -0.937 -3.408 -0.826", "H -1.942 1.342 0.471", "H -2.824 2.224 -0.451"], "saddle 2": ["C -1.097 -1.937 1.514", "N -0.655 -0.657 2.069", "C 0.187 -0.821 3.254", "Si 0.144 1.017 0.285", "O -1.375 0.705 -0.215", "O 0.244 1.890 1.683", "O 1.307 -0.150 0.090", "O 0.603 1.068 -3.498", "O 0.667 2.099 -0.898", "O -2.017 0.690 -2.841", "O 1.717 -1.262 -2.438", "H -1.755 -1.761 0.652", "H -1.637 -2.556 2.256", "H -0.224 -2.514 1.170", "H 0.433 0.163 3.676", "H -0.299 -1.433 4.038", "H 1.129 -1.322 2.975", "H -1.479 -0.113 2.328", "H 0.457 2.827 1.559", "H 1.297 -0.881 0.724", "H -1.110 0.814 -3.223", "H 1.024 0.202 -3.287", "H 1.578 2.418 -0.811", "H 0.675 1.550 -2.644", "H -2.522 1.465 -3.129", "H -1.599 0.760 -1.181", "H 2.669 -1.364 -2.584", "H 1.637 -0.899 -1.526"], "the products' complex": ["C 2.518 0.514 0.437", "N 1.367 0.318 -0.472", "C 1.641 -0.549 -1.640", "Si -2.068 -0.794 -0.049", "O -3.415 -0.634 0.903", "O -0.772 -0.655 0.865", "O -2.087 0.315 -1.275", "O -2.267 -2.267 -0.785", "O -0.590 1.727 2.048", "O 0.772 -2.768 1.403", "O -0.583 2.534 -0.568", "H 2.208 1.168 1.261", "H 2.827 -0.462 0.832", "H 3.348 0.973 -0.117", "H 2.454 -0.114 -2.237", "H 1.932 -1.544 -1.280", "H 0.730 -0.623 -2.247", "H -0.621 2.439 0.417", "H 0.547 -0.091 0.076", "H -0.693 0.793 1.701", "H 1.021 1.236 -0.792", "H -0.861 3.441 -0.763", "H -1.395 1.902 2.558", "H 1.330 -2.853 0.616", "H 0.174 -1.995 1.201", "H -4.278 -0.669 0.465", "H -1.621 -2.508 -1.465", "H -1.618 1.163 -1.093"], "saddle 3": ["C 0.987 -3.240 0.019", "N 1.251 -1.836 -0.390", "C 1.469 -1.756 -1.858", "Si -0.022 -0.502 0.289", "O 0.313 -1.016 1.836", "O 0.794 0.735 -0.324", "O -1.235 -1.258 -0.559", "O -1.444 0.673 1.082", "O 0.109 3.056 -0.256", "O -0.279 2.727 2.323", "O -2.372 2.357 -0.766", "H 1.807 -3.886 -0.326", "H 0.906 -3.297 1.109", "H 0.046 -3.574 -0.437", "H 1.731 -0.728 -2.131", "H 2.279 -2.439 -2.150", "H 0.545 -2.049 -2.373", "H -0.240 -0.663 2.546", "H 0.475 1.879 -0.304", "H -2.141 -0.966 -0.396", "H 2.136 -1.562 0.050", "H -1.918 1.208 0.379", "H 0.736 3.613 -0.739", "H -0.068 3.041 1.393", "H -1.060 1.380 1.681", "H -0.902 3.375 2.684", "H -1.449 2.752 -0.727", "H -2.454 1.977 -1.654"], "intermediate 2": ["C 0.985 -3.225 0.040", "N 1.230 -1.822 -0.385", "C 1.434 -1.759 -1.857", "Si -0.058 -0.509 0.302", "O 0.317 -1.007 1.840", "O 0.816 0.704 -0.350", "O -1.249 -1.267 -0.567", "O -1.391 0.672 1.033", "O 0.048 3.155 -0.215", "O -0.270 2.678 2.281", "O -2.314 2.330 -0.766", "H 1.806 -3.865 -0.312", "H 0.921 -3.273 1.132", "H 0.041 -3.572 -0.399", "H 1.684 -0.734 -2.148", "H 2.250 -2.438 -2.144", "H 0.510 -2.070 -2.359", "H -0.221 -0.657 2.564", "H 0.527 1.689 -0.307", "H -2.160 -0.976 -0.425", "H 2.116 -1.536 0.044", "H -1.870 1.216 0.324", "H 0.595 3.823 -0.650", "H -0.087 3.035 1.339", "H -1.010 1.384 1.646", "H -0.902 3.293 2.683", "H -1.395 2.772 -0.686", "H -2.353 1.958 -1.660"], "saddle 4": ["C 0.893 -3.248 -0.101", "N 1.202 -1.831 -0.430", "C 1.494 -1.694 -1.881", "Si -0.095 -0.516 0.269", "O 0.228 -1.105 1.790", "O 0.864 0.691 -0.296", "O -1.246 -1.217 -0.701", "O -1.398 0.642 0.963", "O 0.016 3.200 -0.100", "O -0.261 2.556 2.435", "O -2.188 2.367 -0.630", "H 1.722 -3.891 -0.429", "H 0.748 -3.353 0.979", "H -0.024 -3.543 -0.625", "H 1.804 -0.667 -2.098", "H 2.294 -2.393 -2.163", "H 0.588 -1.933 -2.452", "H -0.322 -0.770 2.512", "H 0.582 1.652 -0.232", "H -2.156 -0.908 -0.587", "H 2.070 -1.598 0.065", "H -1.830 1.315 0.238", "H 0.384 3.929 -0.618", "H -0.094 2.992 1.548", "H -1.040 1.272 1.656", "H -0.876 3.141 2.903", "H -1.139 2.866 -0.473", "H -2.220 2.043 -1.543"]}, "run_times": ["search by a learned potential (OrbMol-v2) plus a model of solvation (28 atoms): 907 s on 32 vCPUs (Intel Xeon).", "convergence of saddles, with the descents to their ends, by B3LYP-D4 in C-PCM water, in PySCF, 6 runs (28 atoms): 573 to 714 s each on 8 vCPUs (AMD EPYC).", "relaxation of the lowest candidates by B3LYP-D4 in C-PCM water, in PySCF, 5 runs (28 atoms): 130 to 457 s each on 8 vCPUs (AMD EPYC).", "vibrations by B3LYP-D4 in C-PCM water, in PySCF, 9 runs (16 to 28 atoms): 126 to 1,355 s each on 16 vCPUs (AMD EPYC, Intel Xeon).", "def2-TZVPD single points in PySCF, in four functionals in SMD water, and in ωB97M-V also in C-PCM and a vacuum, 15 runs (3 to 28 atoms): 18 to 1,324 s each on 4 vCPUs (AMD EPYC, Intel Xeon).", "search by a learned potential (OrbMol-v2) plus a model of solvation, 2 runs (12 to 16 atoms): 71 to 287 s each on 16 vCPUs (AMD EPYC).", "relaxation of the lowest candidates by B3LYP-D4 in C-PCM water, in PySCF, 5 runs (3 to 16 atoms): 17 to 198 s each on 4 vCPUs (AMD EPYC).", "vibrations by B3LYP-D4 in C-PCM water, in PySCF, 4 runs (3 to 12 atoms): 7 to 235 s each on 4 vCPUs (AMD EPYC, Intel Xeon).", "search by a learned potential (OrbMol-v2) plus a model of solvation, 3 runs (3 to 10 atoms): 10 to 208 s each on 4 vCPUs (AMD EPYC)."]}